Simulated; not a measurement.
{"formula": "C12H28N4O2P2", "space_group": "P-1", "property": "relaxed structure and formation energy", "method": {"name": "r²SCAN+rVV10", "program": "dft", "known_error": "On molecular and organic crystals with hydrogen in our tests, none with a Hubbard U, it put 14 formation energies 0.1 eV per atom below their measured enthalpies, and made volumes 5% too small, on average. Its competing phases and elements may have used any of our builds. Put on one zero, their energies agreed within 0.13 meV per atom in nine of ten, but about one magnetic run in fifty ended in another state."}, "notes": ["The hull is built from a list of measured and predicted phases of these elements, in the same method. Most of those were relaxed by a learned potential and then loosely by DFT, which in a few left the potential's cell as it was.", "The formation energy leaves out zero-point energy, which matters with so much hydrogen.", "The cohesive energy is relative to free atoms, and not to free molecules.", "An organic compound can lie far above the hull and still keep, since its bonds change only over high barriers.", "The groups are judged by their atoms' distances, and leave out bonds to metals.", "A label such as C1 counts that element's sites, in the structure's order.", "The formation energy is relative to graphite, H₂ molecules, black P (measured enthalpies usually start from red P or else from white P, which lies higher), O₂ molecules and N₂ molecules.", "Our list of phases has no other structure of this formula, so none was compared.", "In a crystal of molecules, the gap in r²SCAN+rVV10 was typically 35 to 45% narrower than by G₀W₀ in our tests."], "values": {"formation_energy_eV_per_atom": -0.237, "energy_above_hull_meV_per_atom": 160, "cohesive_energy_eV_per_atom": 4.19, "band_gap_eV": 2.92, "gap_is_direct": false, "least_direct_gap_eV": 3.04, "density_g_per_cm3": 1.32, "volume_Å3_per_atom": 8.46, "magnetic_order": "none", "covalent_groups_of_non_metals_per_formula_unit": {"C12H28N4O2P2": 1}, "dimensions_of_bonding": 0, "is_polar": false, "nearest_neighbours_Å": {"C–H": 1.08, "C–C": 1.34, "C–N": 1.45, "P–O": 1.49}, "neighbours": {"C1": "2 C at 1.34 and 1.48 Å (123° apart) and 1 P at 1.82 Å", "C2, C4, C5 and C6": "3 H at 1.09 to 1.10 Å and 1 N at 1.45 to 1.46 Å", "C3": "2 H at 1.08 Å (117° apart) and 1 C at 1.34 Å", "H1, H2, H3, H4, H5, H6, H7, H8, H9, H10, H11, H12, H13 and H14": "1 C at 1.08 to 1.10 Å", "P": "1 O at 1.49 Å, 2 N at 1.65 and 1.66 Å and 1 C at 1.82 Å", "O": "1 P at 1.49 Å", "N1 and N2": "2 C at 1.45 to 1.46 Å (114 to 115° apart) and 1 P at 1.65 to 1.66 Å"}, "lowest_mixture_of_other_formulas": [{"formula": "CH4", "space_group": "I-43m", "share_of_atoms": 0.573, "formation_energy_eV_per_atom": -0.258, "structure_is_from": "the Materials Project"}, {"formula": "(NH4)4P2O7", "space_group": "C2/c", "share_of_atoms": 0.173, "formation_energy_eV_per_atom": -1.087, "structure_is_from": "the Materials Project"}, {"formula": "C", "share_of_atoms": 0.135}, {"formula": "PN2H", "space_group": "P2_12_12_1", "share_of_atoms": 0.119, "formation_energy_eV_per_atom": -0.521, "structure_is_from": "the Materials Project"}], "energy_above_that_mixture_meV_per_atom": 160}, "measured": ["Measured at an unlisted temperature: a = 6.335 Å, b = 8.341 Å, c = 8.724 Å, α = 74.49°, β = 85.60° and γ = 81.85° (Acta Crystallographica B, 2005; COD 2100064). The relaxed volume is 7.6% smaller. In the measured cell, the relaxed fractional coordinates put every atom but H within 0.12 Å of its measured place, and every H within 0.29 Å. A measured place of H is often rough, above all where it was found with X-rays, which hardly see H and put it too near the atom that it is bonded to.", "Measured: volume 9.15 Å³/atom (diffraction)."], "structure": {"cell": {"a": 6.137, "b": 8.088, "c": 8.578, "alpha": 74.47, "beta": 84.43, "gamma": 82.7}, "sites": [["C", "2i", 0.0559, 0.412, 0.0285], ["C", "2i", 0.0924, 0.9687, 0.2877], ["C", "2i", 0.131, 0.3125, 0.9281], ["C", "2i", 0.2689, 0.3846, 0.4778], ["C", "2i", 0.3853, 0.5429, 0.2042], ["C", "2i", 0.4461, 0.0876, 0.2502], ["H", "2i", 0.083, 0.998, 0.6884], ["H", "2i", 0.118, 0.9244, 0.176], ["H", "2i", 0.1136, 0.3571, 0.7986], ["H", "2i", 0.1507, 0.8632, 0.3893], ["H", "2i", 0.1447, 0.3033, 0.5458], ["H", "2i", 0.2115, 0.1836, 0.9741], ["H", "2i", 0.2581, 0.4994, 0.5235], ["H", "2i", 0.3499, 0.5733, 0.0771], ["H", "2i", 0.375, 0.6643, 0.2396], ["H", "2i", 0.4328, 0.3134, 0.4972], ["H", "2i", 0.4963, 0.0529, 0.1352], ["H", "2i", 0.4468, 0.5204, 0.7812], ["H", "2i", 0.5084, -0.0198, 0.3488], ["H", "2i", 0.5262, 0.2001, 0.2509], ["P", "2i", 0.0739, 0.3139, 0.2445], ["O", "2i", 0.1499, 0.6994, 0.6725], ["N", "2i", 0.2088, 0.1182, 0.2745], ["N", "2i", 0.2268, 0.4344, 0.306]], "relaxed_in": "r²SCAN+rVV10", "before_relaxation": {"source": "a measured one from the Crystallography Open Database", "space_group": "P-1", "cell": {"a": 6.335, "b": 8.341, "c": 8.724, "alpha": 74.49, "beta": 85.6, "gamma": 81.85}, "sites": [["C", "2i", 0.0577, 0.4126, 0.0276], ["C", "2i", 0.09, 0.9801, 0.2812], ["C", "2i", 0.1318, 0.3225, 0.9254], ["C", "2i", 0.2637, 0.3768, 0.4738], ["C", "2i", 0.3751, 0.5316, 0.208], ["C", "2i", 0.4377, 0.0896, 0.245], ["H", "2i", 0.0593, 0.9853, 0.7076], ["H", "2i", 0.1167, 0.9389, 0.1891], ["H", "2i", 0.1237, 0.371, 0.8136], ["H", "2i", 0.1344, 0.8944, 0.3724], ["H", "2i", 0.1644, 0.3059, 0.5295], ["H", "2i", 0.1929, 0.2085, 0.9633], ["H", "2i", 0.251, 0.4753, 0.5106], ["H", "2i", 0.3425, 0.5563, 0.0978], ["H", "2i", 0.3631, 0.633, 0.2387], ["H", "2i", 0.4056, 0.3192, 0.4921], ["H", "2i", 0.4744, 0.0506, 0.1526], ["H", "2i", 0.4823, 0.5231, 0.7798], ["H", "2i", 0.4921, 0.0061, 0.3359], ["H", "2i", 0.4995, 0.1894, 0.2354], ["P", "2i", 0.0768, 0.3136, 0.2386], ["O", "2i", 0.1364, 0.6953, 0.6812], ["N", "2i", 0.2059, 0.123, 0.2641], ["N", "2i", 0.2281, 0.4228, 0.3035]]}}, "notes_on_the_results": {"notes": ["DFT reaches this structure both by itself and after a learned potential has taken the relaxation's first steps. No distortion of lower symmetry was looked for, except any that an order of spins or orbitals brings, so the crystal may be unstable against one.", "Its volume ends 8% smaller than in the measured structure from which it began. The calculation leaves out thermal and zero-point expansion.", "The strongest bonds, judged by their lengths, form separate C₁₂H₂₈P₂O₂N₄ groups, and the shortest contact between those is H–O at 2.28 Å. Between atoms other than H it is C–C at 3.31 Å.", "No moments survive from a start with parallel spins.", "The band gap is indirect, from the zone-boundary point k = (0.5, 0, 0.5) to the zone-boundary point k = (0, 0.5, 0.5). The least direct gap lies at the zone-boundary point k = (0.5, 0, 0.5). Here k is in the reciprocal axes of the conventional cell."]}, "run_times": {"relaxation_and_ground_state": ["The learned potential PET-MAD, first guess at the structure, which DFT may not use (48 atoms): 22 s on 4 vCPUs (Intel Xeon).", "r²SCAN+rVV10 single point, 2 runs (48 atoms, 24 k-points, spin-polarised): 6 to 10 s each on 16 vCPUs (AMD EPYC).", "r²SCAN+rVV10 relaxation, 3 runs (48 atoms): from 19 s (18 k-points, 13 steps) to 23 s (24 k-points, 16 steps) on 16 vCPUs (AMD EPYC), summing to 64 s.", "r²SCAN+rVV10 single point with band energies, 3 runs (48 atoms, 24 k-points): from 9 s (bands at 68 k-points) to 15 s (bands at 117 k-points) on 16 vCPUs (AMD EPYC), summing to 36 s.", "Together these used 32 vCPU-minutes."]}}